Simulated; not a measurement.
{"subject": "Segregation of As in place of Si to the coincidence interface of B20 CoSi(001) with Ti-terminated TiN(111)", "series": ["Guests in place of Si at the coincidence interface of B20 CoSi(001) with Ti-terminated TiN(111), in which the guest changes", "As in place of Si at the interfaces of CoSi (B20), in which the other material or the faces that meet changes"], "method": "Plane-wave PAW r²SCAN, at a cutoff of 510 eV, with no spin–orbit coupling, zero-point energy or entropy. The periodic cell has 249 sites and one guest for every 1.15 nm² of the interface, 8.8 Å from its images. Its size is fixed, and its second interface, whose atoms are held, is 13.7 Å away across the CoSi. The learned potential PET-MAD proposed forms at the interface from 78 starts. r²SCAN relaxed 10 of those forms, mostly the likeliest to be lowest. The perfect crystal, in a cell of 128 sites, was searched likewise. Throughout, the perfect crystal included, the guest replaces one Si atom. It may prefer another sort of site, which isn't compared here. A guest beside a vacancy wasn't tried, and a large one may lie lower there. Nor was it tried on the sites of the TiN or inside that, where it may lie lower. Relaxations ran to 0.015 eV/Å, looser than the program's default, on 3 k-points with a Gaussian smearing of 0.25 eV. Each energy is a single point on 22 k-points, at a smearing of 0.15 eV, with a search for lower electronic states, extrapolated to no smearing. In those the program solves a few k-points and interpolates to the rest, which isn't its default, and the search's trials take a coarser mesh. The other cells' meshes are about as dense. The other methods are such single points on r²SCAN's lowest structures, scaled to their own volume of CoSi: PBEsol (480 eV, lengths × 1.0007) and RPBE (480 eV, lengths × 1.0174). Neighbours are an element's atoms up to 1.25 times as far as its nearest. A segregation energy is a form's energy less that of the guest's lowest form in the perfect crystal, so a negative one means that the interface binds it. Whether the guest would dissolve or precipitate isn't tested.", "known_errors": "In our tests on 6 cases at interfaces, twice the area moved the lowest segregation energy by 0.04 eV on average (8% of the mean size, and at most 0.11 eV), and the change in the work of separation by 0.07 eV on average (8% of the mean size, and at most 0.18 eV). Harder searches on other potentials found a form over 0.05 eV lower, in the bulk or at the interface, in none of 20 random cases, and on the faces in 4 of 20. None of those tests had a compound wire or SiO2. ", "lab_check": "Too few measurements could be compared to pass or fail our segregation energies at interfaces. Against the only one, a loosely measured enthalpy at Al's interface with Al₂O₃, r²SCAN bound the guest too weakly, by 57% of the measured size.", "clean_interface": {"method": "r²SCAN", "surface_cells_of_wire_and_partner": [6, 15], "angle_between_their_shortest_lattice_vectors_deg": 0.0, "wire_strain_percent": 0, "partner_principal_strains_percent": [1.5, -2.4], "wire_thickness_A": 13.7, "partner_thickness_A": 9.4, "wire_atoms_in_a_full_layer": 24, "wire_atoms_added_at_the_interface": 0, "wires_outer_layers": [{"atoms": 24, "spacing_from_the_partners_first_layer_A": 2.4}], "pairs_across_the_interface": {"Co-N": {"shortest_A": 3.25}, "Co-Ti": {"shortest_A": 2.31, "within_3.43_A": {"pairs_per_nm2": 25.2, "mean_A": 2.88}}, "Si-N": {"shortest_A": 3.25}, "Si-Ti": {"shortest_A": 2.39, "within_3.25_A": {"pairs_per_nm2": 22.6, "mean_A": 2.79}}}, "work_of_separation_J_m2": 3.92, "work_of_parting_one_layer_within_the_wire_J_m2": 3.14, "doubts": ["Some of these results are doubtful; see the notes after them."], "found_by": "learned potentials' searches over translations and the number of the wire's formula units, with the lowest forms relaxed in r²SCAN. The orientation and termination were chosen, and the interface was kept sharp.", "notes_on_the_results": {"doubts": ["It has an electronic state 0.20 eV a cell below the one in which it was relaxed."]}}, "doubts": ["Some of these results are doubtful; see the notes after them."], "in_the_perfect_crystal": [{"form": "in place of Si", "r²SCAN": {"site_without_the_guest": {"neighbours": "7 Co at a mean 2.35 Å and 6 Si at a mean 2.71 Å", "Voronoi_volume_A3": 10.6}, "guest_to_neighbours_A": {"Co": [2.31, 2.32, 2.32, 2.32, 2.41, 2.41, 2.41], "Si": [2.76, 2.76, 2.76, 2.77, 2.77, 2.77]}, "guest_Voronoi_volume_A3": 10.9, "largest_move_of_the_host_A": 0.06, "guest_Bader_charge_e": -0.19}}], "at_the_interface": [{"form": "in place of Si, 1.4 Å from the plane (the roomiest site)", "such_places_per_nm2": 0.87, "r²SCAN": {"site_without_the_guest": {"neighbours": "6 Co at a mean 2.47 Å, 5 Si at a mean 2.83 Å and 3 Ti at a mean 2.99 Å", "Voronoi_volume_A3": 12.6}, "guest_to_neighbours_A": {"Co": [2.33, 2.36, 2.38, 2.51, 2.76], "Ti": [2.58, 2.7, 3.06], "Si": [2.59, 2.68, 3.2, 3.21]}, "guest_Voronoi_volume_A3": 13.2, "largest_move_of_the_host_A": 0.08, "guest_Bader_charge_e": -0.65, "segregation_energy_eV": -0.87}}, {"form": "in place of Si, 1.1 Å from the plane", "such_places_per_nm2": 0.87, "r²SCAN": {"site_without_the_guest": {"neighbours": "5 Co at a mean 2.34 Å, 2 Ti at a mean 2.62 Å and 3 Si at a mean 2.64 Å", "Voronoi_volume_A3": 11.9}, "guest_to_neighbours_A": {"Co": [2.33, 2.33, 2.34, 2.4, 2.49], "Ti": [2.42, 2.77], "Si": [2.67, 2.76, 2.82]}, "guest_Voronoi_volume_A3": 12.4, "largest_move_of_the_host_A": 0.08, "guest_Bader_charge_e": -0.67, "segregation_energy_eV": -0.8}}, {"form": "in place of Si, 1.0 Å from the plane", "such_places_per_nm2": 0.87, "r²SCAN": {"site_without_the_guest": {"neighbours": "5 Co at a mean 2.36 Å, 3 Ti at a mean 2.66 Å and 3 Si at a mean 2.67 Å", "Voronoi_volume_A3": 11.8}, "guest_to_neighbours_A": {"Co": [2.31, 2.36, 2.4, 2.45, 2.46], "Ti": [2.55, 2.58, 2.79], "Si": [2.73, 2.77, 2.82]}, "guest_Voronoi_volume_A3": 12.2, "largest_move_of_the_host_A": 0.08, "guest_Bader_charge_e": -0.71, "segregation_energy_eV": -0.8}}, {"form": "in place of Si, 1.2 Å from the plane", "such_places_per_nm2": 0.87, "r²SCAN": {"site_without_the_guest": {"neighbours": "5 Co at a mean 2.30 Å, 1 Ti at a mean 2.39 Å and 3 Si at a mean 2.56 Å", "Voronoi_volume_A3": 11.6}, "guest_to_neighbours_A": {"Co": [2.26, 2.31, 2.32, 2.32, 2.53], "Ti": [2.34], "Si": [2.57, 2.63, 2.76]}, "guest_Voronoi_volume_A3": 12.2, "largest_move_of_the_host_A": 0.1, "guest_Bader_charge_e": -0.55, "segregation_energy_eV": -0.8}}, {"form": "in place of Si, 1.0 Å from the plane", "such_places_per_nm2": 0.87, "r²SCAN": {"site_without_the_guest": {"neighbours": "5 Co at a mean 2.35 Å, 3 Ti at a mean 2.64 Å and 3 Si at a mean 2.67 Å", "Voronoi_volume_A3": 11.6}, "guest_to_neighbours_A": {"Co": [2.28, 2.35, 2.35, 2.45, 2.52], "Ti": [2.51, 2.65, 2.68], "Si": [2.67, 2.8, 2.87]}, "guest_Voronoi_volume_A3": 12.1, "largest_move_of_the_host_A": 0.11, "guest_Bader_charge_e": -0.78, "segregation_energy_eV": -0.77}}, {"form": "in place of Si, 1.0 Å from the plane", "such_places_per_nm2": 0.87, "r²SCAN": {"site_without_the_guest": {"neighbours": "5 Co at a mean 2.38 Å, 3 Ti at a mean 2.69 Å and 3 Si at a mean 2.63 Å", "Voronoi_volume_A3": 11.9}, "guest_to_neighbours_A": {"Co": [2.33, 2.39, 2.41, 2.41, 2.48], "Ti": [2.44, 2.68, 2.93], "Si": [2.68, 2.74, 2.83]}, "guest_Voronoi_volume_A3": 12.4, "largest_move_of_the_host_A": 0.18, "guest_Bader_charge_e": -0.75, "segregation_energy_eV": -0.77}}, {"form": "in place of Si, 3.3 Å from the plane (the tightest site)", "such_places_per_nm2": 0.87, "r²SCAN": {"site_without_the_guest": {"neighbours": "7 Co at a mean 2.33 Å and 6 Si at a mean 2.74 Å", "Voronoi_volume_A3": 10.4}, "guest_to_neighbours_A": {"Co": [2.25, 2.27, 2.28, 2.29, 2.39, 2.45, 2.48], "Si": [2.64, 2.74, 2.74, 2.82, 2.82, 3.07]}, "guest_Voronoi_volume_A3": 10.8, "largest_move_of_the_host_A": 0.15, "guest_Bader_charge_e": -0.18, "segregation_energy_eV": -0.07}}], "lowest_form": {"segregation_energy_eV": {"r²SCAN": -0.87, "PBEsol": -0.77, "RPBE": -0.81}, "agreement": "The methods agree on the sign. In r²SCAN, PBEsol and RPBE the interface binds the guest. They span 0.10 eV, or 11% of the largest."}, "cohesion": {"method": "The cell is parted between its two materials by 13 Å of vacuum, with a dipole correction, and relaxed. The change in the work of separation is the guest's energy on the faces less that in its lowest form at the interface (Rice and Wang's measure), so a positive one strengthens it and a negative one embrittles it. This is ideal brittle parting, with no plasticity, and it matters only as far as the guest gathers there. r²SCAN relaxed 4 forms on the faces, all but one from the potential. The two materials stay joined at the cell's second interface.", "lab_check": "This sort missed its lab check, of the sign of a guest's effect on adhesion. With the guest in the lowest form that counted on either face, r²SCAN (in some cases r²SCAN+rVV10) had the right sign in 12 of 13 cases where it lowers a measured adhesion, and in 6 of 11 where it raises one (3 of 11 before we found values on oxides' faces unsound, and stopped counting them). With the guest kept on the wire's face those were 9 of 13 and 9 of 11. Most of the measurements are loose, and a bare face can be far more reactive than a real one.", "doubts": ["Some of these results are doubtful; see the notes after them."], "with_the_guest_on_the_face_of_the_wire": {"form": "in place of Si, 0.3 Å beyond the outermost plane of the face of CoSi", "r²SCAN": {"site_without_the_guest": {"neighbours": "5 Co at a mean 2.35 Å and 3 Si at a mean 2.66 Å"}, "guest_to_neighbours_A": {"Co": [2.38, 2.39, 2.4, 2.53, 2.54], "Si": [2.8, 2.86, 2.88]}, "largest_move_of_the_host_A": 0.09, "guest_Bader_charge_e": -0.29, "change_in_work_function_eV": -0.03, "segregation_energy_eV": -1.74}, "change_in_work_of_separation_eV_per_guest": {"r²SCAN": -0.87, "PBEsol": -0.74, "RPBE": -0.76}, "at_this_coverage": {"r²SCAN": {"J_m2": -0.12, "percent_of_the_clean_work": -3.1}}, "agreement": "The methods agree on the sign. In r²SCAN, PBEsol and RPBE it lowers the work of separation of the interface. They span 0.13 eV, or 15% of the largest."}, "with_the_guest_on_the_face_of_the_other_material": {"form": "1.9 Å beyond the outermost plane of the face of TiN, with one Si site left empty on the other face", "r²SCAN": {"site_without_the_guest": {"neighbours": "5 Co at a mean 2.35 Å and 3 Si at a mean 2.65 Å"}, "guest_to_neighbours_A": {"Ti": [2.48, 2.5, 2.73], "N": [3.35, 3.54, 3.61]}, "largest_move_of_the_host_A": 0.12, "guest_Bader_charge_e": -1.23, "change_in_work_function_eV": 0.18, "segregation_energy_eV": -1.58}, "change_in_work_of_separation_eV_per_guest": {"r²SCAN": -0.71, "PBEsol": 0.05, "RPBE": -0.55}, "at_this_coverage": {"r²SCAN": {"J_m2": -0.1, "percent_of_the_clean_work": -2.5}}, "agreement": "In r²SCAN and RPBE it lowers the work of this parting, which isn't the easiest. In PBEsol the value is within 0.05 eV of zero. They span 0.76 eV, or 107% of the largest."}, "notes_on_the_results": {"doubts": ["In r²SCAN, PBEsol and RPBE, on the faces, the cell without the guest is magnetic, and the guest can change its moments.", "The clean CoSi parts more easily within itself, so this isn't where the joint would break, and its own atoms may also gain by staying on the other face."]}}, "structure": {"about": "The lowest form at the interface, relaxed in r²SCAN, in Å, from the guest outwards. The interface is normal to z.", "cell": [[8.764, 0.0, 0.0], [-4.382, 13.147, 0.0], [-0.73, 0.115, 23.059]], "atoms": "As 0.00 0.00 0.00; Co -2.33 0.04 0.00; Co 2.36 -0.03 -0.02; Co -0.85 2.08 -0.79; Co -0.84 -2.28 -0.61; Ti -1.32 -0.47 2.17; Si 1.44 2.15 -0.10; Si 1.46 -2.24 0.07; Ti 1.57 -0.46 2.15; Co 1.30 -1.31 -2.05; Ti 0.12 2.26 2.06; Si -2.16 0.83 -2.21; Si 2.14 0.81 -2.24; Co 0.05 0.88 -3.11; Si -0.81 -1.36 -2.89; N 0.14 -1.34 3.28; N -1.29 1.29 3.23; Ti 0.14 -3.14 2.06; Si -3.14 -2.13 0.01; N 1.60 1.36 3.19; Si -3.23 2.10 -0.15; Co -3.03 -1.33 -2.12; Co 1.29 3.08 -2.16; Ti -2.71 2.24 2.18; Co 3.48 2.12 -1.01; Ti 3.06 2.20 1.95; Co 3.50 -2.27 -0.85; Si -0.82 3.01 -2.96; Si 0.05 4.30 -0.51; Si 4.37 0.00 -0.84; Ti 0.14 0.48 4.47; N -2.79 -1.31 3.27; Si 0.02 -4.52 -0.31; Co 0.05 -3.50 -2.96; N 3.08 -1.30 3.21; Si -2.15 -3.55 -2.06; Co -2.17 4.11 0.02; Ti -4.22 -0.44 1.96; Si 2.17 -3.59 -2.08; Ti -2.74 -3.11 2.23; Ti 3.07 -3.04 2.05; Si 3.55 -1.38 -2.96; Co -2.14 -0.07 -4.33; Co 2.32 4.24 0.01; Co -3.06 3.04 -2.20; Co 2.23 -0.07 -4.33; Co -2.22 -4.38 0.15; Si 1.36 -2.20 -4.31; Co 2.27 -4.51 0.15; Si 1.36 2.19 -4.39; N 0.13 3.99 3.21; Ti -1.30 -2.19 4.50; Si -0.01 -0.01 -5.19; Ti 1.61 -2.18 4.47; Ti -2.79 0.44 4.42; N -1.30 -3.96 3.32; N 1.61 -3.88 3.30; Ti 3.09 0.47 4.38; Co -4.33 0.87 -3.09; N -4.23 1.33 3.15; Ti -1.35 4.93 2.06; Ti -1.32 3.09 4.44; Ti 1.60 4.91 2.14; Ti 1.61 3.08 4.40; Si -3.01 -2.20 -4.32; Co -0.87 -2.24 -5.18; Co -0.88 2.14 -5.25; Si -3.01 2.18 -4.40; N -1.32 -0.42 5.69; N -2.79 4.02 3.22; N 1.62 -0.41 5.68; Si -2.16 5.18 -2.12; Si 2.20 5.21 -2.14; Co 0.05 5.25 -2.99; N 0.15 2.23 5.68; Si -4.35 4.31 -0.74; Co 1.31 -5.71 -1.99; Ti -1.32 -5.69 2.09; Si 4.40 -4.40 -0.53; Ti 1.59 -5.61 2.23; Co 4.46 -3.51 -2.97; Si -0.81 -5.74 -2.86; Co -2.14 4.34 -4.29; Co -2.14 -4.43 -4.22; N 0.15 -3.05 5.73; Co 2.23 4.35 -4.30; Co 2.24 -4.44 -4.22; Co -0.83 6.44 -0.72; Ti 0.13 -4.79 4.52; Si 1.40 6.47 0.06; Co 3.50 -2.24 -5.19; Co 3.50 2.14 -5.25; N -2.78 2.22 5.67; Ti 4.52 -2.16 4.47; Si 0.00 -4.38 -5.09; Co 1.32 -1.33 -6.48; Si -5.21 3.02 -3.05; Si 0.00 4.38 -5.14; Ti -4.24 4.90 1.97; Si 4.37 -0.01 -5.20; N 3.07 2.21 5.65; N 4.52 -3.92 3.25; Ti -4.25 3.08 4.40; Si -2.20 0.82 -6.57; Si 2.18 0.81 -6.58; Si -2.99 6.33 0.07; Ti 0.16 -1.30 6.93; N -2.79 -3.06 5.74; N -4.24 -0.42 5.68; Ti -2.79 -4.82 4.49; Ti -1.33 1.35 6.93; N 3.08 -3.06 5.73; Ti 1.60 1.32 6.88; Ti 3.09 -4.79 4.49; Ti 0.13 5.72 4.46; Co -3.07 -1.33 -6.48; Co 1.31 3.06 -6.51; N 0.13 -6.56 3.28; Si 3.56 -5.75 -2.85; Co -4.32 5.26 -3.00; Co 0.05 0.86 -7.44; Si -0.82 -1.37 -7.34; Ti 4.53 -5.64 2.06; N -1.32 4.84 5.71; Ti -2.79 -1.31 6.95; N -5.70 3.98 3.20; N 1.60 4.84 5.71; Ti 3.07 -1.29 6.95; Si -2.20 -3.56 -6.47; Si 2.18 -3.57 -6.48; Ti -2.78 5.71 4.47; Co -3.07 3.05 -6.52; N 3.06 -6.51 3.26; Si 1.38 -6.57 -4.28; Ti 0.15 3.96 6.94; Si -0.82 2.99 -7.38; Si 4.37 -4.39 -5.09; Si -4.37 4.38 -5.16; N 0.17 0.49 8.09; Ti -1.32 -3.92 7.00; Co 0.06 -3.50 -7.34; Ti 1.61 -3.94 6.96; N -1.32 -5.70 5.74; Ti -4.22 1.32 6.93; N 1.61 -5.68 5.75; Si 3.54 -1.37 -7.36; Co 5.71 -5.70 -2.03; Co -5.22 6.45 -0.74; Co -0.88 6.52 -5.15; Ti -2.79 3.95 6.95; N -1.31 -2.17 8.16; N 1.61 -2.13 8.14; N -4.24 4.83 5.70; Si 2.20 5.19 -6.51; Si -2.19 5.20 -6.52; N -2.79 0.45 8.16; Co -4.34 0.87 -7.45; N 3.07 0.41 8.11; Co 1.32 -5.71 -6.42; Si 3.56 3.00 -7.39; N -1.32 3.05 8.11; N 1.60 3.09 8.13; Co -2.12 -0.06 -8.70; Co 2.24 -0.07 -8.71; Co 0.04 5.23 -7.36; Si 1.37 -2.20 -8.78; Si 1.37 2.17 -8.80; Ti -5.69 5.71 4.46; Co 4.42 -3.51 -7.33; Ti 4.54 -3.94 7.03; N 4.53 -5.69 5.75; Ti -1.28 -0.35 9.19; Si -0.81 -5.75 -7.27; N 5.99 -6.51 3.30; Si -3.03 -2.19 -8.70; N 0.18 -4.76 8.20; Ti 1.61 -0.33 9.35; Si -3.02 2.18 -8.81; Ti 0.14 2.23 9.33; Si 0.03 -0.02 -9.60; N 4.54 -2.17 8.21; N -4.24 3.04 8.14; Ti -1.31 6.60 7.01; Si 5.75 -6.56 -4.28; Ti 1.59 6.59 7.01; Ti 0.16 -3.00 9.31; Ti -5.70 3.97 6.94; Co -0.84 -2.24 -9.53; Co -5.26 6.52 -5.15; Co -2.13 -4.44 -8.57; Co -0.87 2.13 -9.63; Ti 3.05 2.15 9.17; Co -2.14 4.32 -8.67; Co 2.23 -4.44 -8.60; Si 3.55 -5.76 -7.28; Co 2.25 4.32 -8.66; N -2.77 -4.80 8.26; Ti -2.77 2.17 9.34; N 0.15 5.70 8.20; N 3.06 -4.83 8.23; Co -4.33 5.24 -7.37; Ti 3.03 -3.02 9.28; Ti -2.75 -3.03 9.44; Ti -4.24 -0.43 9.37; Co 5.69 -5.71 -6.42; N -2.79 5.69 8.21; Si 0.03 -4.40 -9.45; Co 3.47 -2.28 -9.62; Si 0.00 4.38 -9.53; Ti -4.23 6.58 6.99; Co 3.49 2.14 -9.67; Ti -1.32 4.77 9.26; Si 4.35 0.00 -9.59; Ti 1.60 4.78 9.43; Ti -1.25 -5.72 9.23; Si 1.36 -6.58 -8.70; Ti 1.59 -5.73 9.38; Co 1.32 -1.32 -11.04; Si 4.35 -4.38 -9.42; Co -0.77 0.93 11.26; Co -3.08 -1.32 -10.81; Ti -4.27 4.74 9.36; Si -2.19 0.82 -11.13; Si -4.36 4.40 -9.54; Co 1.34 3.13 -10.93; N -5.71 5.65 8.19; Co -0.90 6.49 -9.50; Co -0.87 -6.62 -9.46; Si 2.20 0.93 -11.34; Si -1.69 -1.34 11.40; Si -2.19 -3.57 -10.82; Si 2.89 -1.29 11.32; Co -3.03 3.13 -10.94; Si -1.53 3.22 11.34; Ti 4.53 -5.67 9.47; Co -0.82 -3.48 11.41; Si 2.21 -3.55 -11.35; Si 2.85 3.35 11.33; Si 5.75 -6.60 -8.61; Co 1.34 -5.66 -10.86; Si 2.21 5.27 -10.92; Co -5.05 1.03 11.25; Si -2.16 5.28 -11.14; Co 3.82 -3.44 11.42; Co -0.63 5.49 11.39; Si -1.03 -5.66 -11.50; Si 2.87 -5.54 11.53; Co 5.67 -5.69 -10.64; Co -5.09 5.58 11.38"}, "notes_on_the_results": {"doubts": ["r²SCAN gives CoSi moments here that are probably that functional's error, and which have moved its values at such interfaces by up to about 30%. So the other methods are the better guide.", "In r²SCAN, at the interface, the cell without the guest is magnetic, which may be an artefact."]}, "run_times": ["relaxations with the learned potential PET-MAD, which propose the guest's sites, 3 runs (128 to 249 atoms): 115 to 744 s each on 16 vCPUs (AMD EPYC).", "r²SCAN relaxation, 2 runs (128 atoms): 131 to 212 s each on 8 vCPUs (AMD EPYC).", "r²SCAN single point, with a search for lower electronic states, in the DFT code, 12 runs (128 to 249 atoms): 32 to 539 s each on one H200.", "r²SCAN single point, with a search for lower electronic states, in the DFT code (128 atoms): 602 s on 16 vCPUs (AMD EPYC).", "PBEsol stresses of the perfect crystal, for its lattice, in the DFT code (8 atoms): 11 s on 16 vCPUs (AMD EPYC).", "PBEsol single point, with a search for lower electronic states, in the DFT code (128 atoms): 220 s on 16 vCPUs (AMD EPYC).", "PBEsol single point, with a search for lower electronic states, in the DFT code, 6 runs (128 to 249 atoms): 21 to 90 s each on one H200.", "RPBE stresses of the perfect crystal, for its lattice, in the DFT code (8 atoms): 11 s on 16 vCPUs (AMD EPYC).", "RPBE single point, with a search for lower electronic states, in the DFT code (128 atoms): 352 s on 16 vCPUs (AMD EPYC).", "RPBE single point, with a search for lower electronic states, in the DFT code, 2 runs (128 to 249 atoms): 24 to 79 s each on one H100.", "r²SCAN relaxation, 6 runs (249 atoms): 16 to 72 s each on one H200.", "r²SCAN relaxation, 11 runs (249 atoms): 269 to 647 s each on 16 vCPUs (AMD EPYC, Intel Xeon).", "RPBE single point, with a search for lower electronic states, in the DFT code, 5 runs (249 atoms): 40 to 90 s each on one H200.", "r²SCAN relaxation, in which at least one calculation stopped for want of memory, 3 runs: 850 to 1,390 s each on 16 vCPUs (AMD EPYC).", "r²SCAN relaxation (249 atoms): 70 s on one H100.", "r²SCAN single point, with a search for lower electronic states, in the DFT code (249 atoms): 198 s on one H100.", "PBEsol single point, with a search for lower electronic states, in the DFT code (249 atoms): 80 s on one H100."]}